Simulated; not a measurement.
{"formula": "La6BiP2Te3", "space_group": "C2/m", "property": "Bader charges", "method": {"name": "r²SCAN+rVV10, with Bader's analysis of the density", "program": "our DFT code", "known_error": "In our tests on over 100 crystals, our DFT code's and VASP's mean charges of an element differed by 0.01 e in the median, and by about 0.3 e at most, in perchlorates, where our DFT code's match a calculation with all the electrons."}, "notes": ["Sites are numbered by element in the order of the structure's list, and are given only where an element's atoms differ by 0.05 e or more.", "A Bader charge is not an oxidation state: in a salt it's usually smaller, and in an alloy it also counts how the atoms share the space.", "Our own script averages the atoms' charges, and gives any maximum of the density on a bond between two like atoms of a non-metal or metalloid to those atoms.", "Electrons between the atoms, as in an electride, count as an atom's unless the density has a maximum there.", "The values leave out spin–orbit coupling."], "structure": {"cell": {"a": 19.668, "b": 4.446, "c": 9.079, "beta": 104.25}, "sites": [["La", "4i", 0.1702, 0, 0.1139], ["La", "4i", 0.175, 0, 0.5663], ["La", "4i", 0.4869, 0, 0.7424], ["Bi", "2a", 0, 0, 0], ["P", "4i", 0.3309, 0, 0.6634], ["Te", "2c", 0, 0, 0.5], ["Te", "4i", 0.3383, 0, 0.1664]], "relaxed_in": "r²SCAN+rVV10", "starting_structure": "a calculated one from the Alexandria database"}, "values": {"mean_charges_e": {"La": 1.57, "Bi": -1.56, "P": -1.91, "Te": -1.35}, "charges_of_unlike_sites_e": {"La1": 1.6, "La2": 1.57, "La3": 1.55}, "mean_basin_volumes_Å3": {"La": 24.1, "Bi": 43.2, "P": 34.1, "Te": 43.0}}, "ground_state": {"method": "r²SCAN+rVV10", "program": "our DFT code", "energy_above_hull_meV_per_atom": 18, "magnetic_order": "none"}, "run_times": {"this_property": ["Our DFT code, r²SCAN+rVV10 single point with Bader charges (12 atoms, 270 k-points): 30 s on 16 vCPUs (AMD EPYC)."]}}